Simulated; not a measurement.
{"material": "amorphous Hf₀.₉P₀.₁O₂.₀₅ on 3C-SiC", "family": "amorphous insulators on silicon, germanium and other cubic channels", "design": {"channel": "3C-SiC", "host": "Hf", "guest": "P", "share": 0.1, "nitrogen": 0}, "what": "one periodic stack of amorphous Hf₀.₉P₀.₁O₂.₀₅ and 3C-SiC(001), with two interfaces", "formula": "Hf23C60O71P2Si70", "method": "A stack is periodic, with two abrupt interfaces on 3C-SiC(001), and has no native oxide, interlayer, hydrogen or fixed charge. Both of the channel's faces end in Si. The insulator has just enough extra anions to take the electrons of the faces' cut bonds. The insulator was melted and quenched between the faces by the learned potential PET-MAD, with every mass set to 25 u, under restraints that keep the channel whole, its back bonds free of anions, the anions apart and the film unpolarised. Then r²SCAN relaxed it for up to about eight steps at one k-point, with the channel's inner planes held, and lined up the two sides by the potentials at their atoms. The insulator's edges are medians over 6 cells of the glass alone, which PET-MAD quenched and r²SCAN relaxed. They are from PBE0 with 1/ε∞ of exact exchange, in one snapshot of PET-MAD's zero-point and 300 K vibrations. The channel's edges are HSE06's at r²SCAN's lattice, with the valence edge raised as spin–orbit coupling raises r²SCAN's. The code is our DFT code, but for the channel's lattice and spin–orbit shift and the glass's ε∞, which are VASP's.", "check_against_measurements": {"summary": "This method failed its check, against internal photoemission from one group on 12 channels and photoemission from seven groups on silicon. Between channels, a change in the insulator's conduction edge over the channel's valence edge was 0.68 eV off (root mean square), where 0.5 was allowed and predicting no change gives 0.70. A change of insulator was 0.69 eV off for electrons, against 0.64, and 0.87 for holes, against 0.92. Without silica, both were about twice as far off as predicting no change. Against internal photoemission, the conduction edges of insulators other than silica lay 0.5 eV too low on silicon, on average, and 0.5 eV too high on germanium. Barriers for holes were 0.7 eV too high on average, and Al₂O₃'s and HfO₂'s on silicon 0.9 to 2.3 eV too high. Nine of the alloy channels weren't compared, SiGe among them. The channel's gap, which the barrier for electrons subtracts, is unchecked, as are the density, the permittivity and the bonds.", "properties": {}}, "caveats": ["The potential feels no long-range field, and it sets where the ions near the interface end up, and so the interface's dipole. Melting eight pairs again in r²SCAN moved their mean barriers by up to 0.7 eV, and the standard errors leave that out.", "A stack has a gap if r²SCAN gives it over 0.3 eV at its one k-point. The others are averaged in, and the mean is unsound if they are the majority.", "By our own rule, a cell is partly crystallised if its cations' strongest Bragg peak is over half a perfect crystal's. Glassy ones have 0.15 to 0.4 of it, and some lie between.", "The hybrid's gaps of these glasses can miss those of real films by about 2 eV either way. Silica's is 9.9 eV against a measured 8.9 (Afanas'ev and Stesmans, 2000)."], "this_stack": {"electron_barrier_ev": 2.206, "hole_barrier_ev": 1.971, "r2scan_gap_at_one_k_point_ev": 2.606}, "mean_of_all_stacks": {"electron_barrier_ev": 2.408, "hole_barrier_ev": 1.769, "percent_with_a_gap": 100.0}, "partly_crystallised": false, "strongest_bragg_peak_of_the_cations": 0.326, "mean_atom_of_the_channel_faces": {"bonds_to_insulator_anions": 2.0, "bonds_to_insulator_cations": 0.0, "bonds_along_the_face": 0.0, "share_with_under_four_bonds": 0.0}, "largest_force_left_ev_angstrom": 0.078, "quench_ps": 13.8, "structure_from_learned_potential": {"lattice_angstrom": [[8.708, 4.354, 0.0], [-4.354, 8.708, 0.0], [0.0, 0.0, 30.149]], "sites_fractional": [["Si", 0.9798, 0.992, 0.4295], ["Si", 0.2586, 0.0931, 0.4364], ["Si", 0.1898, 0.3937, 0.429], ["Si", 0.4684, 0.5012, 0.437], ["Si", 0.4013, 0.8022, 0.433], ["Si", 0.6942, 0.899, 0.4328], ["Si", 0.6332, 0.2119, 0.4383], ["Si", 0.9148, 0.3031, 0.43], ["Si", 0.8309, 0.6043, 0.44], ["Si", 0.1143, 0.7057, 0.4303], ["C", 0.2417, 0.2431, 0.3962], ["C", 0.345, 0.9547, 0.4], ["C", 0.4469, 0.6497, 0.3977], ["C", 0.5526, 0.3548, 0.4026], ["C", 0.6491, 0.0552, 0.3993], ["C", 0.7508, 0.7442, 0.4004], ["C", 0.8572, 0.4561, 0.3984], ["C", 0.9485, 0.149, 0.3949], ["C", 0.0482, 0.8484, 0.3949], ["C", 0.1523, 0.55, 0.3956], ["Si", 0.0972, 0.1975, 0.3592], ["Si", 0.1992, 0.9013, 0.3607], ["Si", 0.3011, 0.6001, 0.3601], ["Si", 0.4006, 0.2972, 0.363], ["Si", 0.4974, 0.0044, 0.363], ["Si", 0.6011, 0.6966, 0.3626], ["Si", 0.7012, 0.4046, 0.3631], ["Si", 0.797, 0.1006, 0.3605], ["Si", 0.8975, 0.7967, 0.361], ["Si", 0.0012, 0.5022, 0.3602], ["C", 0.15, 0.05, 0.3249], ["C", 0.45, 0.15, 0.3249], ["C", 0.35, 0.45, 0.3249], ["C", 0.65, 0.55, 0.3249], ["C", 0.55, 0.85, 0.3249], ["C", 0.85, 0.95, 0.3249], ["C", 0.75, 0.25, 0.3249], ["C", 0.05, 0.35, 0.3249], ["C", 0.95, 0.65, 0.3249], ["C", 0.25, 0.75, 0.3249], ["Si", 0.0, 0.0, 0.2888], ["Si", 0.3, 0.1, 0.2888], ["Si", 0.2, 0.4, 0.2888], ["Si", 0.5, 0.5, 0.2888], ["Si", 0.4, 0.8, 0.2888], ["Si", 0.7, 0.9, 0.2888], ["Si", 0.6, 0.2, 0.2888], ["Si", 0.9, 0.3, 0.2888], ["Si", 0.8, 0.6, 0.2888], ["Si", 0.1, 0.7, 0.2888], ["C", 0.25, 0.25, 0.2527], ["C", 0.35, 0.95, 0.2527], ["C", 0.45, 0.65, 0.2527], ["C", 0.55, 0.35, 0.2527], ["C", 0.65, 0.05, 0.2527], ["C", 0.75, 0.75, 0.2527], ["C", 0.85, 0.45, 0.2527], ["C", 0.95, 0.15, 0.2527], ["C", 0.05, 0.85, 0.2527], ["C", 0.15, 0.55, 0.2527], ["Si", 0.1, 0.2, 0.2166], ["Si", 0.2, 0.9, 0.2166], ["Si", 0.3, 0.6, 0.2166], ["Si", 0.4, 0.3, 0.2166], ["Si", 0.5, 1.0, 0.2166], ["Si", 0.6, 0.7, 0.2166], ["Si", 0.7, 0.4, 0.2166], ["Si", 0.8, 0.1, 0.2166], ["Si", 0.9, 0.8, 0.2166], ["Si", 1.0, 0.5, 0.2166], ["C", 0.15, 0.05, 0.1805], ["C", 0.45, 0.15, 0.1805], ["C", 0.35, 0.45, 0.1805], ["C", 0.65, 0.55, 0.1805], ["C", 0.55, 0.85, 0.1805], ["C", 0.85, 0.95, 0.1805], ["C", 0.75, 0.25, 0.1805], ["C", 0.05, 0.35, 0.1805], ["C", 0.95, 0.65, 0.1805], ["C", 0.25, 0.75, 0.1805], ["Si", 0.0, 0.0, 0.1444], ["Si", 0.3, 0.1, 0.1444], ["Si", 0.2, 0.4, 0.1444], ["Si", 0.5, 0.5, 0.1444], ["Si", 0.4, 0.8, 0.1444], ["Si", 0.7, 0.9, 0.1444], ["Si", 0.6, 0.2, 0.1444], ["Si", 0.9, 0.3, 0.1444], ["Si", 0.8, 0.6, 0.1444], ["Si", 0.1, 0.7, 0.1444], ["C", 0.25, 0.25, 0.1083], ["C", 0.35, 0.95, 0.1083], ["C", 0.45, 0.65, 0.1083], ["C", 0.55, 0.35, 0.1083], ["C", 0.65, 0.05, 0.1083], ["C", 0.75, 0.75, 0.1083], ["C", 0.85, 0.45, 0.1083], ["C", 0.95, 0.15, 0.1083], ["C", 0.05, 0.85, 0.1083], ["C", 0.15, 0.55, 0.1083], ["Si", 0.1022, 0.1987, 0.0726], ["Si", 0.2001, 0.898, 0.0738], ["Si", 0.2967, 0.5961, 0.0709], ["Si", 0.3965, 0.3011, 0.0719], ["Si", 0.4996, 0.0009, 0.0743], ["Si", 0.603, 0.7021, 0.0713], ["Si", 0.7008, 0.4044, 0.0724], ["Si", 0.7977, 0.1011, 0.0734], ["Si", 0.8955, 0.7992, 0.0713], ["Si", 0.0036, 0.4984, 0.0707], ["C", 0.1492, 0.0447, 0.0378], ["C", 0.4504, 0.1491, 0.0387], ["C", 0.3421, 0.4461, 0.0318], ["C", 0.6553, 0.5541, 0.0327], ["C", 0.5472, 0.8547, 0.0382], ["C", 0.8411, 0.9518, 0.0353], ["C", 0.7491, 0.2525, 0.0386], ["C", 0.0562, 0.3443, 0.0339], ["C", 0.9494, 0.6491, 0.0339], ["C", 0.2495, 0.7507, 0.0366], ["Si", 0.9941, 0.0066, 0.0032], ["Si", 0.3076, 0.0793, 0.0045], ["Si", 0.2014, 0.3599, 0.9899], ["Si", 0.4978, 0.5026, 0.001], ["Si", 0.4035, 0.7953, 0.0021], ["Si", 0.6787, 0.9307, 0.0003], ["Si", 0.5948, 0.2156, 0.004], ["Si", 0.9012, 0.2882, 0.0035], ["Si", 0.8148, 0.5764, 0.9937], ["Si", 0.0961, 0.7231, 0.0021], ["O", 0.3535, 0.9225, 0.6523], ["O", 0.4179, 0.945, 0.7972], ["O", 0.9804, 0.6622, 0.4587], ["P", 0.2225, 0.9405, 0.6817], ["O", 0.653, 0.2238, 0.6389], ["O", 0.9167, 0.2465, 0.6759], ["O", 0.4701, 0.4968, 0.7415], ["Hf", 0.0037, 0.1488, 0.6207], ["O", 0.5496, 0.3944, 0.5631], ["O", 0.9487, 0.1473, 0.9764], ["O", 0.9674, 0.7864, 0.8074], ["O", 0.1422, 0.5239, 0.7264], ["O", 1.0, 0.5436, 0.8691], ["Hf", 0.8041, 0.8619, 0.6298], ["O", 0.8231, 0.6519, 0.9448], ["O", 0.9235, 0.5164, 0.6774], ["O", 0.1344, 0.1908, 0.5725], ["O", 0.5268, 0.1016, 0.7037], ["O", 0.6907, 0.7007, 0.6587], ["O", 0.2195, 0.3465, 0.8281], ["O", 0.1226, 0.2706, 0.7479], ["O", 0.643, 0.0807, 0.9765], ["O", 0.7825, 0.5324, 0.59], ["O", 0.9663, 0.7071, 0.6169], ["Hf", 0.327, 0.8197, 0.8406], ["O", 0.5477, 0.8516, 0.4587], ["O", 0.84, 0.9471, 0.4579], ["O", 0.8848, 0.0123, 0.5973], ["O", 0.5485, 0.3562, 0.9761], ["O", 0.9166, 0.3215, 0.594], ["O", 0.8562, 0.4216, 0.9748], ["O", 0.6031, 0.923, 0.6235], ["Hf", 0.4923, 0.7506, 0.6415], ["O", 0.9095, 0.4248, 0.789], ["O", 0.5668, 0.192, 0.4857], ["O", 0.7644, 0.5581, 0.4862], ["O", 0.3533, 0.9389, 0.9767], ["Hf", 0.5259, 0.9429, 0.7442], ["O", 0.0537, 0.3502, 0.4603], ["Hf", 0.0069, 0.7065, 0.9096], ["O", 0.5061, 0.7636, 0.7134], ["O", 0.4925, 0.6511, 0.5832], ["O", 0.8689, 0.8603, 0.887], ["O", 0.1581, 0.4554, 0.6196], ["Hf", 0.4203, 0.2513, 0.5256], ["O", 0.4896, 0.8051, 0.8781], ["O", 0.7163, 0.6176, 0.8553], ["O", 0.4485, 0.6497, 0.9758], ["Hf", 0.1129, 0.6056, 0.6645], ["O", 0.2732, 0.9852, 0.7282], ["O", 0.5621, 0.4793, 0.6575], ["O", 0.7062, 0.9585, 0.7721], ["O", 0.0, 0.5744, 0.5466], ["Hf", 0.2843, 0.4655, 0.7737], ["O", 0.2557, 0.7514, 0.4582], ["O", 0.2152, 0.0254, 0.836], ["O", 0.2674, 0.2101, 0.9749], ["O", 0.3228, 0.6256, 0.65], ["Hf", 0.643, 0.5951, 0.7147], ["O", 0.5092, 0.5647, 0.4843], ["O", 0.3853, 0.2852, 0.6521], ["O", 0.6596, 0.834, 0.9589], ["O", 0.1394, 0.055, 0.6623], ["O", 0.7849, 0.2569, 0.4588], ["Hf", 0.7784, 0.3818, 0.6417], ["Hf", 0.6803, 0.7688, 0.8977], ["Hf", 0.8666, 0.6047, 0.8136], ["O", 0.2962, 0.4108, 0.5498], ["Hf", 0.3883, 0.4597, 0.611], ["Hf", 0.9617, 0.3756, 0.7275], ["Hf", 0.5136, 0.3125, 0.7061], ["Hf", 0.6248, 0.5664, 0.5372], ["O", 0.7176, 0.3883, 0.7162], ["O", 0.0374, 0.8668, 0.9751], ["O", 0.4292, 0.117, 0.5717], ["O", 0.3258, 0.4296, 0.4574], ["O", 0.996, 0.1707, 0.8731], ["O", 0.7947, 0.7531, 0.5591], ["O", 0.3009, 0.64, 0.8091], ["O", 0.1426, 0.8069, 0.6864], ["O", 0.3855, 0.262, 0.7604], ["Hf", 0.0868, 0.3502, 0.877], ["Hf", 0.8817, 0.89, 0.7534], ["O", 0.1448, 0.8237, 0.8788], ["O", 0.0075, 0.0347, 0.7817], ["Hf", 0.018, 0.9803, 0.8473], ["O", 0.871, 0.9096, 0.6888], ["P", 0.8932, 0.6404, 0.5754], ["O", 0.1513, 0.3896, 0.9386], ["O", 0.1255, 0.636, 0.9583], ["Hf", 0.4954, 0.1019, 0.6311], ["O", 0.3116, 0.1516, 0.4821], ["Hf", 0.2301, 0.1296, 0.7775], ["O", 0.1135, 0.0326, 0.4578], ["O", 0.782, 0.6808, 0.7552], ["Hf", 0.0941, 0.3828, 0.5603]]}, "structure_after_r2scan": {"lattice_angstrom": [[8.708, 4.354, 0.0], [-4.354, 8.708, 0.0], [0.0, 0.0, 30.149]], "sites_fractional": [["Si", 0.9819, 0.9928, 0.4291], ["Si", 0.2616, 0.0927, 0.4361], ["Si", 0.1904, 0.3955, 0.4282], ["Si", 0.471, 0.4984, 0.4374], ["Si", 0.4025, 0.8023, 0.4322], ["Si", 0.6958, 0.8989, 0.4323], ["Si", 0.6309, 0.2122, 0.4382], ["Si", 0.9145, 0.3031, 0.4294], ["Si", 0.8352, 0.6039, 0.439], ["Si", 0.1163, 0.7066, 0.4294], ["C", 0.2433, 0.2434, 0.3964], ["C", 0.346, 0.9549, 0.3994], ["C", 0.4486, 0.6484, 0.3981], ["C", 0.5519, 0.3538, 0.4022], ["C", 0.6489, 0.0553, 0.3993], ["C", 0.752, 0.7437, 0.4003], ["C", 0.8579, 0.4559, 0.3978], ["C", 0.9491, 0.1492, 0.3947], ["C", 0.0495, 0.8494, 0.3945], ["C", 0.1525, 0.5508, 0.3949], ["Si", 0.0982, 0.1974, 0.3594], ["Si", 0.1999, 0.9019, 0.3607], ["Si", 0.3023, 0.5999, 0.3602], ["Si", 0.4009, 0.2974, 0.363], ["Si", 0.4981, 0.0043, 0.3629], ["Si", 0.6016, 0.6963, 0.3628], ["Si", 0.7012, 0.404, 0.3631], ["Si", 0.7972, 0.101, 0.3607], ["Si", 0.8986, 0.7969, 0.3611], ["Si", 0.0016, 0.5026, 0.36], ["C", 0.15, 0.05, 0.3249], ["C", 0.45, 0.15, 0.3249], ["C", 0.35, 0.45, 0.3249], ["C", 0.65, 0.55, 0.3249], ["C", 0.55, 0.85, 0.3249], ["C", 0.85, 0.95, 0.3249], ["C", 0.75, 0.25, 0.3249], ["C", 0.05, 0.35, 0.3249], ["C", 0.95, 0.65, 0.3249], ["C", 0.25, 0.75, 0.3249], ["Si", 0.0, 0.0, 0.2888], ["Si", 0.3, 0.1, 0.2888], ["Si", 0.2, 0.4, 0.2888], ["Si", 0.5, 0.5, 0.2888], ["Si", 0.4, 0.8, 0.2888], ["Si", 0.7, 0.9, 0.2888], ["Si", 0.6, 0.2, 0.2888], ["Si", 0.9, 0.3, 0.2888], ["Si", 0.8, 0.6, 0.2888], ["Si", 0.1, 0.7, 0.2888], ["C", 0.25, 0.25, 0.2527], ["C", 0.35, 0.95, 0.2527], ["C", 0.45, 0.65, 0.2527], ["C", 0.55, 0.35, 0.2527], ["C", 0.65, 0.05, 0.2527], ["C", 0.75, 0.75, 0.2527], ["C", 0.85, 0.45, 0.2527], ["C", 0.95, 0.15, 0.2527], ["C", 0.05, 0.85, 0.2527], ["C", 0.15, 0.55, 0.2527], ["Si", 0.1, 0.2, 0.2166], ["Si", 0.2, 0.9, 0.2166], ["Si", 0.3, 0.6, 0.2166], ["Si", 0.4, 0.3, 0.2166], ["Si", 0.5, 1.0, 0.2166], ["Si", 0.6, 0.7, 0.2166], ["Si", 0.7, 0.4, 0.2166], ["Si", 0.8, 0.1, 0.2166], ["Si", 0.9, 0.8, 0.2166], ["Si", 1.0, 0.5, 0.2166], ["C", 0.15, 0.05, 0.1805], ["C", 0.45, 0.15, 0.1805], ["C", 0.35, 0.45, 0.1805], ["C", 0.65, 0.55, 0.1805], ["C", 0.55, 0.85, 0.1805], ["C", 0.85, 0.95, 0.1805], ["C", 0.75, 0.25, 0.1805], ["C", 0.05, 0.35, 0.1805], ["C", 0.95, 0.65, 0.1805], ["C", 0.25, 0.75, 0.1805], ["Si", 0.0, 0.0, 0.1444], ["Si", 0.3, 0.1, 0.1444], ["Si", 0.2, 0.4, 0.1444], ["Si", 0.5, 0.5, 0.1444], ["Si", 0.4, 0.8, 0.1444], ["Si", 0.7, 0.9, 0.1444], ["Si", 0.6, 0.2, 0.1444], ["Si", 0.9, 0.3, 0.1444], ["Si", 0.8, 0.6, 0.1444], ["Si", 0.1, 0.7, 0.1444], ["C", 0.25, 0.25, 0.1083], ["C", 0.35, 0.95, 0.1083], ["C", 0.45, 0.65, 0.1083], ["C", 0.55, 0.35, 0.1083], ["C", 0.65, 0.05, 0.1083], ["C", 0.75, 0.75, 0.1083], ["C", 0.85, 0.45, 0.1083], ["C", 0.95, 0.15, 0.1083], ["C", 0.05, 0.85, 0.1083], ["C", 0.15, 0.55, 0.1083], ["Si", 0.1028, 0.1988, 0.0722], ["Si", 0.2004, 0.8983, 0.0739], ["Si", 0.2978, 0.5959, 0.0711], ["Si", 0.3973, 0.3002, 0.0719], ["Si", 0.5002, 0.0004, 0.0739], ["Si", 0.6037, 0.7018, 0.0709], ["Si", 0.7018, 0.4038, 0.0719], ["Si", 0.7978, 0.1007, 0.0731], ["Si", 0.8958, 0.7991, 0.0713], ["Si", 0.004, 0.4978, 0.0705], ["C", 0.1495, 0.0441, 0.0378], ["C", 0.4507, 0.1486, 0.0383], ["C", 0.3444, 0.446, 0.032], ["C", 0.6577, 0.5542, 0.0321], ["C", 0.5485, 0.8543, 0.0373], ["C", 0.8423, 0.9514, 0.0352], ["C", 0.7498, 0.2517, 0.038], ["C", 0.0581, 0.3449, 0.0331], ["C", 0.9505, 0.6491, 0.0339], ["C", 0.2514, 0.7512, 0.0372], ["Si", 0.9951, 0.0059, 0.0033], ["Si", 0.3073, 0.0789, 0.0043], ["Si", 0.2086, 0.362, 0.9902], ["Si", 0.4999, 0.5024, 0.0008], ["Si", 0.4036, 0.7954, 0.0019], ["Si", 0.681, 0.9297, 0.9996], ["Si", 0.5952, 0.2144, 0.0035], ["Si", 0.9025, 0.2875, 0.0029], ["Si", 0.8191, 0.5769, 0.9927], ["Si", 0.0988, 0.7218, 0.0033], ["O", 0.399, 0.9133, 0.6556], ["O", 0.438, 0.9684, 0.7984], ["O", 0.9832, 0.6638, 0.4577], ["P", 0.2617, 0.9326, 0.6821], ["O", 0.6939, 0.2203, 0.6401], ["O", 0.9624, 0.2407, 0.6723], ["O", 0.5219, 0.4969, 0.7438], ["Hf", 0.0559, 0.1485, 0.6181], ["O", 0.5758, 0.3725, 0.5653], ["O", 0.9495, 0.1457, 0.976], ["O", 0.0063, 0.7823, 0.8081], ["O", 0.192, 0.4963, 0.7269], ["O", 0.036, 0.5509, 0.8704], ["Hf", 0.8501, 0.8613, 0.6333], ["O", 0.8348, 0.6516, 0.9434], ["O", 0.9673, 0.5045, 0.6793], ["O", 0.1862, 0.1973, 0.5684], ["O", 0.5687, 0.097, 0.7062], ["O", 0.7361, 0.6935, 0.6586], ["O", 0.2606, 0.3461, 0.8246], ["O", 0.1377, 0.217, 0.7454], ["O", 0.6423, 0.0794, 0.9758], ["O", 0.8156, 0.5282, 0.5887], ["O", 0.0036, 0.696, 0.6195], ["Hf", 0.3441, 0.8356, 0.8417], ["O", 0.5489, 0.8512, 0.4577], ["O", 0.8416, 0.9473, 0.4569], ["O", 0.9359, 0.0083, 0.5995], ["O", 0.5482, 0.3557, 0.9757], ["O", 0.958, 0.3169, 0.5913], ["O", 0.8583, 0.4212, 0.9741], ["O", 0.6481, 0.917, 0.6263], ["Hf", 0.5364, 0.7416, 0.6419], ["O", 0.9645, 0.4194, 0.791], ["O", 0.5655, 0.1982, 0.4862], ["O", 0.7791, 0.5535, 0.4864], ["O", 0.3529, 0.9386, 0.9763], ["Hf", 0.5396, 0.9329, 0.7437], ["O", 0.0543, 0.3504, 0.459], ["Hf", 0.0265, 0.7164, 0.911], ["O", 0.5458, 0.7512, 0.7129], ["O", 0.5302, 0.638, 0.5841], ["O", 0.885, 0.8719, 0.8876], ["O", 0.1948, 0.4512, 0.6199], ["Hf", 0.4222, 0.2279, 0.5302], ["O", 0.5119, 0.8134, 0.8758], ["O", 0.7533, 0.6244, 0.8536], ["O", 0.4495, 0.6493, 0.9758], ["Hf", 0.1534, 0.5963, 0.6663], ["O", 0.305, 0.9813, 0.7288], ["O", 0.6032, 0.4748, 0.6588], ["O", 0.7097, 0.9171, 0.7748], ["O", 0.0322, 0.5785, 0.5466], ["Hf", 0.3376, 0.4797, 0.7751], ["O", 0.2572, 0.7521, 0.4571], ["O", 0.2224, 0.0261, 0.8328], ["O", 0.2656, 0.2087, 0.9747], ["O", 0.3623, 0.6188, 0.651], ["Hf", 0.6907, 0.5898, 0.7148], ["O", 0.5239, 0.5496, 0.485], ["O", 0.427, 0.2785, 0.6528], ["O", 0.6715, 0.834, 0.9575], ["O", 0.1849, 0.0436, 0.6584], ["O", 0.7835, 0.2574, 0.4577], ["Hf", 0.8242, 0.3749, 0.6409], ["Hf", 0.702, 0.7717, 0.8964], ["Hf", 0.9097, 0.6001, 0.8146], ["O", 0.3319, 0.4148, 0.5502], ["Hf", 0.4246, 0.4526, 0.6124], ["Hf", 0.002, 0.3573, 0.7291], ["Hf", 0.5592, 0.3086, 0.7064], ["Hf", 0.6446, 0.5409, 0.5368], ["O", 0.7636, 0.3784, 0.7168], ["O", 0.0407, 0.8656, 0.9751], ["O", 0.4652, 0.0911, 0.5741], ["O", 0.3239, 0.4349, 0.457], ["O", 0.0274, 0.1892, 0.876], ["O", 0.8363, 0.761, 0.5631], ["O", 0.3347, 0.6581, 0.8073], ["O", 0.1828, 0.7985, 0.6865], ["O", 0.4229, 0.2725, 0.7586], ["Hf", 0.1245, 0.3611, 0.8755], ["Hf", 0.8976, 0.8832, 0.7585], ["O", 0.169, 0.8298, 0.8822], ["O", 0.9571, 0.0445, 0.7935], ["Hf", 0.0269, 0.9973, 0.8513], ["O", 0.9079, 0.9078, 0.6935], ["P", 0.9249, 0.6412, 0.5769], ["O", 0.1799, 0.3995, 0.9373], ["O", 0.1333, 0.6356, 0.9597], ["Hf", 0.5388, 0.0943, 0.6328], ["O", 0.3189, 0.1422, 0.4826], ["Hf", 0.2817, 0.1397, 0.7801], ["O", 0.1152, 0.0351, 0.4573], ["O", 0.8301, 0.6669, 0.7553], ["Hf", 0.1301, 0.3917, 0.5589]]}, "definitions": "The barrier for holes is the channel's valence edge less the insulator's, and that for electrons is the insulator's conduction edge less the channel's. By our own rule, the glass's valence edge passes over one filled level for every 20 anions, which in oxides usually puts it 0.2 to 0.7 eV under the highest, and with nitrogen can put it further. Its conduction edge passes over up to as many empty levels that are spread over fewer than ten atoms.", "run_times": ["r²SCAN and HSE06 on the channel's crystal in our DFT code (8 atoms): 9 s on 16 vCPUs (AMD EPYC).", "melt, quench and vibrations of the glass with PET-MAD, 6 runs (110 atoms): 2,249 to 2,726 s each on 4 vCPUs (AMD EPYC).", "r²SCAN relaxation of the glass in our DFT code, 6 runs (110 atoms): 255 to 842 s each on 16 vCPUs (AMD EPYC).", "levels of the glass in our DFT code, once with HSE06 and twice with dielectric-dependent PBE0, 6 runs (110 atoms): 584 to 987 s each on 16 vCPUs (AMD EPYC, Intel Xeon).", "melt and quench of the insulator on the channel with PET-MAD, 10 runs (226 atoms): 1,140 to 4,640 s each on 16 vCPUs (AMD EPYC).", "r²SCAN relaxation of the stack in our DFT code, 10 runs (226 atoms): 101 to 424 s each on 16 vCPUs (AMD EPYC, Intel Xeon)."]}